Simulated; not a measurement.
{"title": "Selective deposition: binding and first reactions of Ru(dmbd)(CO)₃ [tricarbonyl(2,3-dimethylbutadiene)ruthenium] on aminated monoclinic HfO₂(001), with 3.8 bridging NH₂ and 3.8 bridging OH per nm²", "notation": "A star marks what is bound to the surface. ·H marks a molecule or ligand that has taken up a hydrogen. dmbd is 2,3-dimethylbutadiene and CO is carbonyl.", "series": [{"series": "Selective deposition: Ru(dmbd)(CO)₃ [tricarbonyl(2,3-dimethylbutadiene)ruthenium] on each surface", "what_changes": "the surface"}, {"series": "Selective deposition: each precursor on aminated monoclinic HfO₂(001), with 3.8 bridging NH₂ and 3.8 bridging OH per nm²", "what_changes": "the precursor"}], "method": {"slab": "The slab was cut from the bulk crystal, with 4 trilayers, of which the lowest is held. NH₃ was split on it, at places that were sought with the learned potential PET-MAD and ranked in r²SCAN+rVV10. Its back has the same ending, which is held too. For this record DFT relaxed all but the 40 held atoms of the slab's 128 (Hf₃₂N₈H₂₄O₆₄), in a periodic cell of 10.18 by 10.37 Å at 90° (1.06 nm²) that is 35 Å high.", "dft": "Plane-wave PAW DFT, with a cutoff of 540 eV (around which the plane waves fade out), the Γ point alone, Gaussian smearing of 0.01 eV and a dipole correction. Each gas is one molecule in a box, at the same cutoff. Structures were converged on r²SCAN+rVV10's own forces, to 0.03 eV/Å unless a doubt says otherwise, by our optimiser, in which a learned potential only chooses the next point. Each energy is then a single point with a search for lower electronic states, magnetic ones included. The values in HSE06-D3(BJ), optB88-vdW, rev-vdW-DF2 and ωB97M-V are such single points on r²SCAN+rVV10's structures, and not those methods' own minima or saddles. ωB97M-V was run only where r²SCAN+rVV10 gives the slab a gap of over 1.2 eV in all the states concerned.", "search_for_poses": "Poses of the whole molecule were proposed by the learned potential PET-MAD-S 1.6.0 and another learned potential, from 240 starts and by brief heating. DFT relaxed 6 of the lowest. The bound state is the lowest that stayed whole, of those and of the reactions' own starts, and a lower one may exist.", "search_for_reactions": "The sorts of reaction were chosen by rule, from the molecule's groups and the face's sites. Each was searched with the potential PET-MAD (PET-MAD-S 1.6, learned from r²SCAN without spin), with D3(BJ) added, from many docked starts at a few sites of each kind and from the lowest poses, by climbing from half-made bonds and by driving them. A second search with a learned potential proposed further paths. DFT followed the likeliest paths of the likeliest sorts, going by their tops and by how firmly their products are held. A product is its own path's, and a lower one may lie at another site. A saddle has a negative curvature in DFT, and was followed down on both sides. No barrier was searched for between the gas, the bound state and a path's own start. A lower path, or another reaction altogether, may exist.", "warnings": "The optimiser's points go through the program's interface for dynamics, which can warn of a trajectory's energy whenever the search jumps to an unrelated structure. A real change of electronic state at a given structure shows against its single point, and is then listed as a doubt.", "states": "All of these are r²SCAN+rVV10's, unless a key names another method. An atom's number is its place in the cell, and a bonded neighbour is any atom within about 1.3 times the sum of the covalent radii, which at a saddle can be a mere contact. Energies count from the surface before the step, with any arriving gas far away. An imaginary wavenumber is from DFT's curvature along a direction that the optimiser's model gave, so its size is a lower limit. A slab's gap and edges are those of the whole thin slab at its k-points, surface states and underside included, so they aren't the material's own. Where a molecule has no bound empty level, its LUMO is a state of its box. The dipole is the whole cell's, and is positive where its positive end is on top. Lists of vibrations hold the other atoms still, and so can give a smaller imaginary one. Positions are those of the molecule and the atoms that hold it, with the vacuum along +z."}, "known_errors": ["This method's transition states missed our check against measurements: r²SCAN+rVV10 put 18 of 19, mostly of small molecules on silicon and metals, lower against the gas than experiments do, and was off by 0.38 eV on average (76% of their mean size, or 3.7 decades in a rate at 250 °C), and rev-vdW-DF2 by 0.30 eV (59%). A second check judged r²SCAN+rVV10's mean errors by pass marks that we fixed beforehand. Its measurements are mostly of small molecules, and its desorptions mostly of weakly bound ones, near 200 K. The 55 free-energy barriers to desorption from metals were 22% off, mostly too high, which passes, but is no better than guessing one value for all (rev-vdW-DF2 was 30% off, mostly too low, and misses). Without Au and Ag r²SCAN+rVV10's error is 32%, which would miss. The 31 on bare oxides and graphite were 18% off, which passes (rev-vdW-DF2 was 29% off, and misses). The 20 prefactors of desorption were 1.5 decades off, mostly too high, which only just passes, but is no better than guessing one value for all. The 16 free-energy barriers to a first reaction on metals were 26% off, mostly too low, which misses (rev-vdW-DF2 was 26% off, mostly too low, and misses). The 14 free-energy barriers to a layer's decomposition on metals were 51% off, mostly too high, which misses, and is no better than guessing one value for all (rev-vdW-DF2 was 50% off, and misses). The worst was four times too high, in a perfect layer that left its fragments no free site, and 3 more layers gave no value. The 10 chances that a precursor reacts at a collision were 4.2 decades off, too high in 8, which misses, and is no better than guessing one value for all (rev-vdW-DF2 was 4.0 decades off, too high in 8, and misses). About half of those references are our estimates from the dose that saturates a face, whereas the calculation is for its best site. The 12 chances that H₂ or CH₄ reacts at a collision with a metal were 1.6 decades off, too high in 12, which passes (rev-vdW-DF2 was 1.0 decades off, too high in 10, and passes). The 43 full layers' densities were 27% off, which misses. On metals the outcome was right for 42 of 43 molecules that react on heating, and 18 of 27 that leave whole, which misses. Another 5 of its slowest cases hadn't ended. No rate was checked for a precursor of Mo, Ru or Hf, on a native oxide, or for any precursor on a layer.", "In r²SCAN+rVV10, 39 bound states moved by 0.02 eV on average (1% of the binding), and by 0.2 eV at most. The tops of 34 fastest reactions moved by 0.11 eV (11% of the barrier): four were lower by 0.1 to 0.5 eV, and three were higher, the worst by 0.8 and 1.2 eV. Once a slower reaction's top fell by 0.5 eV, which made it the fastest. Both searches share their potentials and their rules for sites, so they can miss the same path.", "Outside the rates, energies are electronic ones, extrapolated to no smearing, with no zero-point, thermal or entropy terms and no spin–orbit coupling. They hold for this slab and coverage, and the slab's size wasn't varied for this case.", "The face is one ideal slab, without steps, defects or impurities other than any that its description names, and it carries one such molecule in each cell.", "These are calculated steps on ideal slabs, and no forecast of whether or where a film grows, even where the methods agree. A rule that we built on such steps called 22 of 50 published cases of selective deposition rightly (44%), where always saying “no selectivity” gets 25.", "The nitrided HfO₂ slab isn't in its lowest form. The values here count from the slab as it was prepared, unless they say otherwise. We didn't test whether a state has taken a lower form."], "doubts": ["Some of these results are doubtful; see the notes after them."], "binding": {"value": {"quantity": "adsorption energy, which is negative where it binds. With its sign turned it's the barrier to desorption, if none lies in the way of adsorption", "eV": {"r²SCAN+rVV10": -0.89, "HSE06-D3(BJ)": -1.0, "optB88-vdW": -0.95, "rev-vdW-DF2": -0.66, "ωB97M-V": -0.96}, "agreement": "The slab's 5 methods with dispersion agree on the sign, and span 0.34 eV, or 38% of r²SCAN+rVV10's value."}, "relaxed_poses_above_the_lowest_in_r²SCAN+rVV10_eV": "0.00, 0.00, 0.04, 0.05, 0.07, 0.16. These are the relaxations' own energies, before any search for a lower magnetic state.", "held_by": "no bond or hydrogen bond, going by distances", "shortest_distances_Å": {"its O to the face's Hf": 2.95}, "states": {"the surface alone": {"bonded_neighbours_Å": {"Hf101": "O114 1.98, O89 2.05, O95 2.06, O107 2.14, O88 2.20, N117 2.20", "Hf102": "O116 1.98, O91 2.05, O94 2.06, O106 2.14, O86 2.20, N119 2.20"}, "bader_charges_e": {"Hf101": 2.65, "Hf102": 2.66}, "gap_eV": {"r²SCAN+rVV10": 4.27, "HSE06-D3(BJ)": 5.37}, "band_edges_from_the_vacuum_eV": {"r²SCAN+rVV10": {"highest_filled": -6.02, "lowest_empty": -1.75}, "HSE06-D3(BJ)": {"highest_filled": -6.7, "lowest_empty": -1.33}}, "dipole_e_Å": -0.01}, "the free molecule": {"bonded_neighbours_Å": {"Ru129": "C148 1.91, C146 1.91, C150 1.91, C135 2.20, C130 2.20, C133 2.21, C131 2.21", "O147": "C146 1.15", "O149": "C148 1.15"}, "bader_charges_e": {"Ru129": 0.87, "O147": -1.19, "O149": -1.19}, "homo_lumo_gap_eV": {"r²SCAN+rVV10": 4.22, "HSE06-D3(BJ)": 5.02}}, "the bound molecule": {"bonded_neighbours_Å": {"Hf101": "O114 1.98, O89 2.05, O95 2.06, O107 2.14, O88 2.20, N117 2.20", "Hf102": "O116 1.98, O91 2.06, O94 2.06, O106 2.15, O86 2.21, N119 2.20", "Ru129": "C146 1.91, C150 1.91, C148 1.91, C135 2.20, C130 2.20, C131 2.23, C133 2.24", "O147": "C146 1.15", "O149": "C148 1.15"}, "bader_charges_e": {"Hf101": 2.66, "Hf102": 2.67, "Ru129": 0.87, "O147": -1.23, "O149": -1.21, "sum over the atoms from the gas": -0.01}, "gap_eV": {"r²SCAN+rVV10": 4.02, "HSE06-D3(BJ)": 4.84}, "dipole_e_Å": 0.15}}, "vibrations": {"method": "r²SCAN+rVV10, harmonic, with imaginary wavenumbers written as negative", "moving_atoms": "C9H10O3Ru", "zero_point_energy_less_the_reactants_eV": 0.02, "wavenumbers_per_cm": [3190, 3187, 3120, 3112, 3110, 3107, 3078, 3074, 3011, 3009, 2084, 2029, 1983, 1511, 1509, 1495, 1491, 1478, 1466, 1438, 1405, 1399, 1349, 1273, 1206, 1047, 1042, 1026, 1010, 1003, 949, 935, 924, 824, 792, 726, 621, 586, 574, 536, 512, 509, 492, 479, 462, 459, 452, 448, 434, 401, 385, 359, 335, 239, 200, 188, 168, 139, 112, 104, 96, 86, 72, 63, 53, 41, 33, 17, 11]}, "positions_Å": "O86 2.71 1.28 14.62; O88 7.80 1.28 14.60; O89 8.28 -1.24 14.89; O91 3.19 -1.24 14.92; O94 4.96 1.82 15.75; O95 10.04 1.82 15.75; Hf101 8.84 0.22 16.22; Hf102 3.75 0.23 16.26; O106 5.62 -0.76 16.66; O107 10.70 -0.74 16.69; O114 7.38 1.21 17.12; O116 2.28 1.22 17.13; N117 8.07 -1.38 17.52; N119 2.97 -1.36 17.57; Ru129 6.95 0.22 20.90; C130 5.43 -0.94 21.98; C131 6.16 -1.85 21.15; C132 5.47 -2.69 20.12; C133 7.58 -1.88 21.34; C134 8.49 -2.78 20.57; C135 8.10 -0.98 22.33; H136 4.38 -0.81 21.74; H137 5.65 -0.88 23.04; H138 4.53 -2.22 19.83; H139 6.06 -2.87 19.23; H140 5.22 -3.67 20.55; H141 8.06 -3.13 19.63; H142 8.71 -3.66 21.18; H143 9.44 -2.29 20.36; H144 9.18 -0.89 22.37; H145 7.62 -0.90 23.30; C146 5.70 0.78 19.57; O147 4.87 1.11 18.83; C148 8.49 0.74 19.89; O149 9.45 1.04 19.34; C150 6.83 1.77 22.00; O151 6.76 2.68 22.70"}, "reactions": [{"sort": "loss of its CO to the gas", "equation": "Ru(dmbd)(CO)₃ → Ru(dmbd)(CO)₂* + CO", "reacting_bonds": {"where_the_path's_search_began": "at an NH₂ bonded to two Hf", "bonds_to_form": ["Ru129–N117"], "bonds_to_break": ["Ru129–C148"]}, "outcome": "One saddle was found on the path.", "doubts": ["Some of these results are doubtful; see the notes after them."], "values": [{"quantity": "barrier, from the bound molecule to the highest saddle", "eV": {"HSE06-D3(BJ)": 1.74, "optB88-vdW": 1.65, "rev-vdW-DF2": 1.7, "ωB97M-V": 1.7}}, {"quantity": "energy of the highest saddle, from the reactants apart", "eV": {"HSE06-D3(BJ)": 0.75, "optB88-vdW": 0.7, "rev-vdW-DF2": 1.04, "ωB97M-V": 0.74}}, {"quantity": "reaction energy with all the products on the surface, from the reactants apart", "eV": {"r²SCAN+rVV10": 0.07, "HSE06-D3(BJ)": 0.0, "optB88-vdW": 0.01, "rev-vdW-DF2": 0.35, "ωB97M-V": -0.11}, "agreement": "The slab's 5 methods with dispersion disagree on the sign, and span 0.46 eV, about a value near zero."}, {"quantity": "reaction energy with the by-product in the gas, from the reactants apart", "eV": {"r²SCAN+rVV10": 0.55, "HSE06-D3(BJ)": 0.4, "optB88-vdW": 0.47, "rev-vdW-DF2": 0.75, "ωB97M-V": 0.25}, "agreement": "The slab's 5 methods with dispersion agree on the sign, and span 0.50 eV, or 91% of r²SCAN+rVV10's value."}, {"quantity": "desorption energy of the by-product, which includes the surface's relaxation afterwards, with no barrier searched for", "eV": {"r²SCAN+rVV10": 0.48, "HSE06-D3(BJ)": 0.4, "optB88-vdW": 0.47, "rev-vdW-DF2": 0.4, "ωB97M-V": 0.36}, "agreement": "The slab's 5 methods with dispersion agree on the sign, and span 0.12 eV, or 25% of r²SCAN+rVV10's value."}], "states": [{"state": "the path's start", "is": "a minimum", "energy_eV": -0.73, "lengths_Å": {"Ru129–N117": 4.15, "Ru129–C148": 1.9}, "bonded_neighbours_Å": {"N117": "H126 1.01, H121 1.01, Hf101 2.20, Hf98 2.29", "Ru129": "C148 1.90, C146 1.91, C150 1.92, C130 2.21, C131 2.21, C135 2.21, C133 2.22", "C148": "O149 1.15, Ru129 1.90"}, "bader_charges_e": {"N117": -1.34, "Ru129": 0.88, "C148": 1.0, "sum over the atoms from the gas": -0.01}, "gap_eV": {"r²SCAN+rVV10": 3.87, "HSE06-D3(BJ)": 4.98}, "dipole_e_Å": 0.47}, {"state": "the saddle", "is": "a saddle", "lengths_Å": {"Ru129–N117": 3.01, "Ru129–C148": 2.78}, "angles_deg": {"C148–Ru129–N117": 68}, "imaginary_wavenumber_per_cm": 90, "bonded_neighbours_Å": {"N117": "H121 1.01, H126 1.02, Hf101 2.20, Hf98 2.33", "Ru129": "C150 1.87, C146 1.87, C130 2.10, C131 2.22, C135 2.25, C133 2.28", "C148": "O149 1.14"}, "bader_charges_e": {"N117": -1.34, "Ru129": 0.8, "C148": 1.13}, "gap_eV": {"r²SCAN+rVV10": 2.42, "HSE06-D3(BJ)": 3.23}, "dipole_e_Å": 0.05}, {"state": "the path's end", "is": "a minimum", "energy_eV": 0.07, "lengths_Å": {"Ru129–N117": 2.25, "Ru129–C148": 5.11}, "bonded_neighbours_Å": {"N117": "H121 1.01, H126 1.01, Hf101 2.21, Ru129 2.25", "Ru129": "C150 1.86, C146 1.87, C130 2.14, C131 2.21, C135 2.23, C133 2.25, N117 2.25", "C148": "O149 1.13, Hf102 2.51"}, "bader_charges_e": {"N117": -1.28, "Ru129": 0.86, "C148": 1.14}, "gap_eV": {"r²SCAN+rVV10": 2.96, "HSE06-D3(BJ)": 3.87}, "dipole_e_Å": -0.09, "other_bonds_since_the_reactants": "Hf102–C148 formed, and Hf98–N117 parted"}, {"state": "the surface after the step", "is": "a minimum", "lengths_Å": {"Ru129–N117": 2.26}, "bonded_neighbours_Å": {"N117": "H121 1.01, H126 1.01, Hf101 2.22, Hf98 2.77, Ru129 2.26", "Ru129": "C150 1.86, C146 1.88, C130 2.13, C131 2.20, C135 2.23, C133 2.25, N117 2.26"}, "bader_charges_e": {"N117": -1.29, "Ru129": 0.85}, "gap_eV": {"r²SCAN+rVV10": 3.16, "HSE06-D3(BJ)": 3.96}, "band_edges_from_the_vacuum_eV": {"r²SCAN+rVV10": {"highest_filled": -5.1, "lowest_empty": -1.95}, "HSE06-D3(BJ)": {"highest_filled": -5.54, "lowest_empty": -1.58}}, "dipole_e_Å": -0.11, "other_bonds_since_the_reactants": "Hf98–N117 parted"}, {"state": "the leaving gas", "is": "a molecule of CO", "bonded_neighbours_Å": {"C148": "O149 1.13"}, "bader_charges_e": {"C148": 1.21}, "homo_lumo_gap_eV": {"r²SCAN+rVV10": 7.82, "HSE06-D3(BJ)": 9.19}}], "vibrations_at_its_top": {"method": "r²SCAN+rVV10, harmonic, with imaginary wavenumbers written as negative", "moving_atoms": "C9H11O3Ru", "zero_point_energy_less_the_reactants_eV": -0.04, "wavenumbers_per_cm": [3411, 3190, 3156, 3118, 3112, 3108, 3077, 3076, 3073, 3011, 3009, 2093, 2017, 1966, 1511, 1506, 1497, 1489, 1473, 1470, 1437, 1405, 1396, 1350, 1270, 1203, 1151, 1049, 1036, 1026, 1018, 1004, 994, 922, 901, 845, 777, 728, 712, 625, 589, 580, 537, 518, 511, 491, 474, 456, 444, 418, 399, 342, 321, 269, 223, 194, 192, 172, 157, 118, 101, 99, 89, 88, 82, 63, 54, 43, 25, 21, 15, -89]}, "positions_Å": {"the surface after the step": "Hf98 6.72 7.94 15.92; Hf101 8.85 10.61 16.33; N117 8.28 9.12 17.87; H121 8.78 8.24 17.92; H126 7.38 8.96 18.31; Ru129 9.12 10.29 19.62; C130 9.69 10.56 21.66; C131 9.01 9.28 21.57; C132 7.78 8.99 22.38; C133 9.57 8.35 20.66; C134 8.93 7.03 20.38; C135 10.73 8.77 19.92; H136 9.19 11.32 22.25; H137 10.77 10.58 21.76; H138 7.25 9.92 22.62; H139 7.08 8.32 21.87; H140 8.06 8.52 23.32; H141 7.84 7.09 20.27; H142 9.14 6.33 21.19; H143 9.33 6.59 19.47; H144 11.05 8.10 19.13; H145 11.54 9.28 20.43; C146 7.55 11.30 19.85; O147 6.63 11.94 20.10; C150 10.08 11.77 19.03; O151 10.65 12.78 18.94"}, "notes_on_the_results": {"doubts": ["Another proposed path, which might be lower, came to nothing in DFT. What stays took another site."]}}, {"sort": "addition of the face's N–H to its dmbd ligand and its Ru", "equation": "N–H* + Ru(dmbd)(CO)₃ → N–Ru(CO)₃(dmbd·H)*", "reacting_bonds": {"where_the_path's_search_began": "at an NH₂ bonded to two Hf, with that group's own hydrogen", "bonds_to_form": ["H127–C130", "Ru129–N120"], "bonds_to_break": ["N120–H127"], "bonds_free_to_break_or_stay": ["Ru129–C130"]}, "outcome": "Two saddles were found on the path.", "values": [{"quantity": "barrier, from the bound molecule to the highest saddle", "eV": {"r²SCAN+rVV10": 1.82, "optB88-vdW": 1.77, "ωB97M-V": 1.98}}, {"quantity": "energy of the highest saddle, from the reactants apart", "eV": {"r²SCAN+rVV10": 0.93, "HSE06-D3(BJ)": 0.79, "optB88-vdW": 0.83, "rev-vdW-DF2": 1.14, "ωB97M-V": 1.01}, "agreement": "The slab's 5 methods with dispersion agree on the sign, and span 0.35 eV, or 38% of r²SCAN+rVV10's value."}, {"quantity": "reaction energy with all the products on the surface, from the reactants apart", "eV": {"r²SCAN+rVV10": 0.39, "HSE06-D3(BJ)": 0.27, "optB88-vdW": 0.24, "rev-vdW-DF2": 0.63, "ωB97M-V": 0.39}, "agreement": "The slab's 5 methods with dispersion agree on the sign, and span 0.39 eV, or 100% of r²SCAN+rVV10's value."}], "notes": ["HSE06-D3(BJ)'s values are less sure, since the program warned of saddle 1 (dispersion reference change)."], "states": [{"state": "saddle 2", "is": "a saddle", "energy_eV": 0.93, "lengths_Å": {"H127–C130": 1.35, "Ru129–N120": 2.2, "N120–H127": 1.42, "Ru129–C130": 2.31}, "angles_deg": {"N120–H127–C130": 169, "Ru129–C130–H127": 52, "H127–N120–Ru129": 56, "C130–Ru129–N120": 76}, "imaginary_wavenumber_per_cm": 1157, "bonded_neighbours_Å": {"N120": "H124 1.02, Ru129 2.20, Hf104 2.22, Hf97 2.33", "H127": "C130 1.35, Ru129 1.82", "Ru129": "H127 1.82, C148 1.88, C150 1.89, C146 1.97, C135 2.16, C130 2.31, N120 2.20", "C130": "H136 1.10, H137 1.10, H127 1.35, C131 1.50, Ru129 2.31"}, "bader_charges_e": {"N120": -1.37, "H127": 0.29, "Ru129": 1.06, "C130": -0.29, "sum over the atoms from the gas": 0.08}, "gap_eV": {"r²SCAN+rVV10": 3.34, "HSE06-D3(BJ)": 4.25}, "dipole_e_Å": -0.14, "other_bonds_since_the_reactants": "Ru129–C131 and Ru129–C133 parted"}, {"state": "the path's end", "is": "a minimum", "energy_eV": 0.39, "lengths_Å": {"H127–C130": 1.11, "Ru129–N120": 2.08, "N120–H127": 2.39, "Ru129–C130": 2.78}, "bonded_neighbours_Å": {"N120": "H124 1.02, Ru129 2.08, Hf104 2.18, Hf97 2.26", "H127": "C130 1.11, Ru129 2.00", "Ru129": "C150 1.83, C148 1.91, C146 1.98, C135 2.15, H127 2.00, N120 2.08", "C130": "H136 1.09, H137 1.10, H127 1.11, C131 1.50"}, "bader_charges_e": {"N120": -1.38, "H127": -0.08, "Ru129": 1.08, "C130": 0.01, "sum over the atoms from the gas": 0.54}, "gap_eV": {"r²SCAN+rVV10": 2.71, "HSE06-D3(BJ)": 3.66}, "dipole_e_Å": 0.01, "other_bonds_since_the_reactants": "H127–Ru129 formed, and Ru129–C131 and Ru129–C133 parted"}]}, {"sort": "addition of the face's O–H to its dmbd ligand and its Ru", "equation": "O–H* + Ru(dmbd)(CO)₃ → O–Ru(CO)₃(dmbd·H)*", "reacting_bonds": {"where_the_path's_search_began": "at an O atom bonded to two Hf, with the proton of a neighbour, an OH bonded to two Hf", "bonds_to_form": ["H109–C130", "Ru129–O115"], "bonds_to_break": ["O105–H109"], "bonds_free_to_break_or_stay": ["Ru129–C130"]}, "outcome": "Two saddles were found on the path. Another proposed path has a saddle 0.19 eV lower in r²SCAN+rVV10, but was passed over, as its product was poorer or its other stages higher or not found.", "doubts": ["Some of these results are doubtful; see the notes after them."], "values": [{"quantity": "barrier, from the bound molecule to the highest saddle", "eV": {"r²SCAN+rVV10": 2.53, "HSE06-D3(BJ)": 2.6, "optB88-vdW": 2.48, "rev-vdW-DF2": 2.51}, "agreement": "The slab's 4 methods with dispersion span 0.12 eV, or 5% of r²SCAN+rVV10's value."}, {"quantity": "energy of the highest saddle, from the reactants apart", "eV": {"r²SCAN+rVV10": 1.64, "HSE06-D3(BJ)": 1.6, "optB88-vdW": 1.54, "rev-vdW-DF2": 1.85}, "agreement": "The slab's 4 methods with dispersion agree on the sign, and span 0.31 eV, or 19% of r²SCAN+rVV10's value."}, {"quantity": "reaction energy with all the products on the surface, from the reactants apart", "eV": {"r²SCAN+rVV10": -0.57, "HSE06-D3(BJ)": -0.61, "optB88-vdW": -0.76, "rev-vdW-DF2": -0.36}, "agreement": "The slab's 4 methods with dispersion agree on the sign, and span 0.40 eV, or 70% of r²SCAN+rVV10's value."}], "states": [{"state": "saddle 2", "is": "a saddle", "energy_eV": 1.64, "lengths_Å": {"H109–C130": 1.35, "Ru129–O115": 2.22, "O105–H109": 1.31, "Ru129–C130": 2.42}, "angles_deg": {"O105–H109–C130": 164, "Ru129–C130–H109": 120, "C130–Ru129–O115": 82}, "imaginary_wavenumber_per_cm": 1209, "bonded_neighbours_Å": {"O105": "Hf97 2.05, Hf103 2.09", "H109": "C130 1.35", "O115": "Hf104 2.02, Hf98 2.13, Ru129 2.22", "Ru129": "C148 1.85, C150 1.88, C146 1.99, C135 2.16, C130 2.42, H137 1.91, O115 2.22", "C130": "H136 1.09, H137 1.11, H109 1.35, C131 1.48, Ru129 2.42"}, "bader_charges_e": {"O105": -1.29, "H109": 0.41, "O115": -1.28, "Ru129": 1.06, "C130": -0.36, "sum over the atoms from the gas": 0.13}, "gap_eV": {"r²SCAN+rVV10": 2.25, "HSE06-D3(BJ)": 3.05}, "dipole_e_Å": 0.0, "other_bonds_since_the_reactants": "Ru129–H137 formed, and Ru129–C131 and Ru129–C133 parted"}, {"state": "the path's end", "is": "a minimum", "energy_eV": -0.57, "lengths_Å": {"H109–C130": 1.1, "Ru129–O115": 2.12, "O105–H109": 4.29, "Ru129–C130": 4.26}, "bonded_neighbours_Å": {"O105": "Hf97 1.95, Hf103 2.05", "H109": "C130 1.10", "O115": "Hf104 2.02, Hf98 2.05, Ru129 2.12", "Ru129": "C148 1.86, C150 1.89, C146 1.97, C135 2.22, O115 2.12, N120 2.16", "C130": "H137 1.09, H109 1.10, H136 1.10, C131 1.50"}, "bader_charges_e": {"O105": -1.32, "H109": -0.01, "O115": -1.26, "Ru129": 1.13, "C130": 0.02, "sum over the atoms from the gas": 0.45}, "gap_eV": {"r²SCAN+rVV10": 2.7, "HSE06-D3(BJ)": 3.51}, "dipole_e_Å": -0.1, "other_bonds_since_the_reactants": "N120–Ru129 formed, and Hf97–N120, Ru129–C131 and Ru129–C133 parted"}], "notes_on_the_results": {"doubts": ["In saddle 2 the molecule comes within 2.8 Å of its periodic image, so the values are those of a crowded layer."]}}], "rates": {"about": "Rates are by transition-state theory, from each named method's energies on r²SCAN+rVV10's structures, with a value for each temperature. The spread is the range of the methods' logarithms. rev-vdW-DF2 and optB88-vdW are close kin, so their agreement shows little. Gases are ideal, with their translation, rigid rotation, symmetry number and spin. Calculated vibrations are r²SCAN+rVV10's harmonic ones, of the whole molecule and of the surface's light atoms that it engages. A small imaginary one counts as real, and any under 50 cm⁻¹ is raised to that. Estimated vibrations come from a rule of ours, which turns a gas's rigid motions into soft vibrations and is fitted to calculated ones, so their prefactors are only typical ones. On 919 calculated states, most of them outside that fit, it misses the free energy's thermal part by 12% on average (about 13-fold in a rate at 280 °C), and by far more with bulky ligands, so it's shifted to match a like calculated state where there is one. Every site is taken to cover 0.2 nm², to match the calculated one, to ignore its neighbours and to trap each molecule that strikes it while it's empty. Desorption follows from that by detailed balance. “At once” marks a constant over kT/h, about 10¹³ s⁻¹, where this theory fails and no spread is given. A reaction's rate is how fast an unreacted site is converted for good, if that were its only reaction. A product can fall back until its by-product leaves, or until a further step uses it up, which is assumed to take a second. Only the time that a site spends unreacted is counted, so a rate can exceed that step's. The rate includes the wait for a molecule, so it can't exceed the collisions, and methods that all reach that limit may still differ on the barrier. Tunnelling, other conformers and a weakly bound molecule's free gliding are left out, so the spread isn't the whole error. These are single steps on an ideal face, and not rates of growth.", "celsius": [150, 250, 350, 450], "gas_pressure_Pa": 10, "log10_collisions_with_a_site_per_second": [4.2, 4.1, 4.1, 4.1], "the_whole_molecule": {"vibrations": "calculated", "entropy_of_adsorption_J_per_mol_K_at_250_C_and_1_bar": -203, "desorption": {"log10_prefactor_per_second_at_250_C": 18.5, "arrhenius_activation_energy_eV_at_250_C": {"r²SCAN+rVV10": 0.78, "optB88-vdW": 0.84, "HSE06-D3(BJ)": 0.89, "ωB97M-V": 0.86}, "log10_rate_constant_per_second": {"r²SCAN+rVV10": [9.2, 11.0, 12.2, 13.0], "rev-vdW-DF2": [12.0, "at once", "at once", "at once"], "optB88-vdW": [8.5, 10.5, 11.8, 12.7], "HSE06-D3(BJ)": [7.9, 10.0, 11.3, 12.3], "ωB97M-V": [8.3, 10.3, 11.6, 12.5], "spread": [4.1, null, null, null]}}, "log10_share_of_sites_taken_if_it_did_not_react": {"r²SCAN+rVV10": [-5.0, -6.9, -8.1, -9.0], "rev-vdW-DF2": [-7.8, -9.1, -10.0, -10.6], "optB88-vdW": [-4.4, -6.3, -7.6, -8.6], "HSE06-D3(BJ)": [-3.7, -5.8, -7.2, -8.2], "ωB97M-V": [-4.1, -6.1, -7.5, -8.4], "spread": [4.1, 3.3, 2.8, 2.4]}}, "reactions": [{"equation": "Ru(dmbd)(CO)₃ → Ru(dmbd)(CO)₂* + CO", "vibrations": "calculated", "over_its_transition_state_from_the_bound_molecule": {"log10_prefactor_per_second_at_250_C": 13.8, "arrhenius_activation_energy_eV_at_250_C": {"r²SCAN+rVV10": 1.77, "rev-vdW-DF2": 1.68, "optB88-vdW": 1.63, "HSE06-D3(BJ)": 1.73, "ωB97M-V": 1.69}, "log10_rate_constant_per_second": {"rev-vdW-DF2": [-6.2, -2.4, 0.2, 2.1], "optB88-vdW": [-5.6, -1.9, 0.6, 2.5], "HSE06-D3(BJ)": [-6.7, -2.8, -0.1, 1.8], "ωB97M-V": [-6.3, -2.4, 0.2, 2.1]}}, "log10_reverse_rate_constant_per_second": {"rev-vdW-DF2": [5.0, 6.5, 7.6, 8.4], "optB88-vdW": [5.0, 6.5, 7.6, 8.4], "HSE06-D3(BJ)": [4.4, 6.0, 8.0], "ωB97M-V": [3.1, 5.1, 6.4, 7.3]}, "desorption_of_its_by_product": {"log10_prefactor_per_second_at_250_C": 15.6, "arrhenius_activation_energy_eV_at_250_C": {"r²SCAN+rVV10": 0.38, "rev-vdW-DF2": 0.3, "optB88-vdW": 0.37, "HSE06-D3(BJ)": 0.3}, "log10_rate_constant_per_second": {"r²SCAN+rVV10": [11.1, 11.9, 12.5, 12.9], "rev-vdW-DF2": [12.0, "at once", "at once"], "optB88-vdW": [11.2, 12.1, 12.6, 13.0], "HSE06-D3(BJ)": [12.0, "at once", "at once"], "ωB97M-V": [12.5, "at once", "at once", "at once"]}}, "log10_chance_that_a_colliding_molecule_reacts_before_it_leaves": {"rev-vdW-DF2": [-18.2, -15.6, -13.9, -12.6], "optB88-vdW": [-14.1, -12.4, -11.1, -10.2], "HSE06-D3(BJ)": [-14.7, -12.8, -10.5], "ωB97M-V": [-14.6, -11.4, -10.4]}, "log10_rate_per_site_per_second_if_it_were_the_only_reaction": {"rev-vdW-DF2": [-14.0, -9.8, -8.5], "optB88-vdW": [-9.9, -8.2, -7.0, -6.1], "HSE06-D3(BJ)": [-10.5, -7.4, -6.4], "ωB97M-V": [-10.4, -7.3, -6.4]}}, {"equation": "N–H* + Ru(dmbd)(CO)₃ → N–Ru(CO)₃(dmbd·H)*", "note": "By r²SCAN+rVV10 at 150 °C its product mostly falls back, so its rate rests on the assumed further step, and would be higher if that is quicker.", "vibrations": "calculated and estimated", "over_its_transition_state_from_the_bound_molecule": {"log10_prefactor_per_second_at_250_C": 13.8, "log10_rate_constant_per_second": {"r²SCAN+rVV10": [-7.0, -3.0, -0.3, 1.6], "rev-vdW-DF2": [-6.7, -2.8, -0.1, 1.8], "optB88-vdW": [-6.4, -2.6, 0.1, 2.0], "HSE06-D3(BJ)": [-2.7, 0.0, 1.9], "ωB97M-V": [-8.8, -4.5, -1.6, 0.6]}}, "log10_rate_per_site_per_second_if_it_were_the_only_reaction": {"r²SCAN+rVV10": [-18.8, -17.8, -17.2, -16.7], "rev-vdW-DF2": [-21.6, -20.1, -19.1, -18.4], "optB88-vdW": [-17.0, -16.4, -16.0, -15.7], "HSE06-D3(BJ)": [-17.3, -16.6, -16.2, -15.8], "ωB97M-V": [-18.8, -17.9, -17.2, -16.7], "spread": [4.6, 3.7, 3.1, 2.7]}}, {"equation": "O–H* + Ru(dmbd)(CO)₃ → O–Ru(CO)₃(dmbd·H)*", "vibrations": "calculated and estimated", "over_its_transition_state_from_the_bound_molecule": {"log10_prefactor_per_second_at_250_C": 13.8, "log10_rate_constant_per_second": {"r²SCAN+rVV10": [-15.4, -9.8, -6.0, -3.3], "rev-vdW-DF2": [-15.2, -9.6, -5.9, -3.1], "optB88-vdW": [-14.9, -9.4, -5.7, -3.0], "HSE06-D3(BJ)": [-16.2, -10.5, -3.8]}}, "log10_rate_per_site_per_second_if_it_were_the_only_reaction": {"r²SCAN+rVV10": [-20.4, -16.7, -14.1, -12.2], "rev-vdW-DF2": [-22.9, -18.7, -15.8, -13.7], "optB88-vdW": [-19.3, -15.7, -13.3, -11.6], "HSE06-D3(BJ)": [-20.0, -16.3, -13.8, -12.0], "spread": [3.6, 3.0, 2.5, 2.1]}}]}, "notes_on_the_results": {"doubts": ["D3's coefficients for Ru switch near these structures, by a step of about 0.11 eV for each such atom, so HSE06-D3(BJ)'s values are less sure."]}, "run_times": ["placing of the adsorbate's starts, by geometry alone: 3 s on 4 vCPUs (AMD EPYC).", "relaxations with a learned potential, and not DFT, 2 runs (151 atoms): 2 to 66 s each on one shared H100.", "anneals by molecular dynamics, and relaxations with a learned potential, and not DFT, 5 runs (149 to 151 atoms): 55 to 81 s each on one shared H100.", "search for poses with the learned potential PET-MAD-S 1.6.0 and D3 (151 atoms): 1,594 s on 16 vCPUs (Intel Xeon).", "r²SCAN+rVV10 relaxation, with the learned potential PET-MAD choosing the steps, 17 runs (128 to 151 atoms): 50 to 579 s each on 16 vCPUs (AMD EPYC, Intel Xeon).", "r²SCAN+rVV10 single point, with a search for lower electronic states, 29 runs (128 to 151 atoms): 103 to 1,194 s each on 16 vCPUs (AMD EPYC, Intel Xeon).", "r²SCAN+rVV10 relaxation of a molecule in the DFT code, with the learned potential PET-MAD choosing the steps (23 atoms): 43 s on 16 vCPUs (AMD EPYC).", "r²SCAN+rVV10 single point of a molecule in the DFT code, with a search for lower electronic states (23 atoms): 45 s on 16 vCPUs (AMD EPYC).", "search for the step's paths with the learned potential PET-MAD and D3(BJ), 3 runs (151 atoms): 4,736 to 7,243 s each on 16 vCPUs (AMD EPYC, Intel Xeon).", "first guesses at the step's saddles with the learned potential PET-MAD and D3(BJ), 3 runs (151 atoms): 528 to 904 s each on 16 vCPUs (AMD EPYC, Intel Xeon).", "searches for saddles and their ends with a learned potential, and not DFT, 9 runs (151 atoms): 23 to 555 s each on one shared H100.", "turning groups about their bonds, with no energies, 3 runs: 4 s each on 4 vCPUs (AMD EPYC).", "checks of the proposed structures with the learned potential PET-MAD and D3(BJ), 3 runs (151 atoms): 357 to 616 s each on 8 vCPUs (AMD EPYC).", "r²SCAN+rVV10 search for saddles and their ends in the DFT code, with the learned potential PET-MAD choosing the steps, 4 runs (151 atoms): 3,425 to 8,035 s each on 32 vCPUs (AMD EPYC).", "r²SCAN+rVV10 relaxation of a molecule in the DFT code, with the learned potential PET-MAD choosing the steps, 2 runs (2 atoms): 11 to 30 s each on 8 vCPUs (AMD EPYC).", "r²SCAN+rVV10 single point of a molecule in the DFT code, with a search for lower electronic states, 2 runs (2 atoms): 11 to 33 s each on 8 vCPUs (AMD EPYC).", "rev-vdW-DF2 single point of a molecule in the DFT code, with a search for lower electronic states (23 atoms): 19 s on 16 vCPUs (AMD EPYC).", "optB88-vdW single point of a molecule in the DFT code, with a search for lower electronic states (23 atoms): 19 s on 16 vCPUs (AMD EPYC).", "HSE06-D3(BJ) single point of a molecule in the DFT code, with a search for lower electronic states (23 atoms): 10 s on one H200.", "ωB97M-V single point of a molecule in the DFT code, with a search for lower electronic states (23 atoms): 23 s on one H200.", "rev-vdW-DF2 single point of a molecule in the DFT code, with a search for lower electronic states, 2 runs (2 atoms): 21 to 37 s each on 8 vCPUs (Intel Xeon).", "optB88-vdW single point of a molecule in the DFT code, with a search for lower electronic states, 2 runs (2 atoms): 22 to 28 s each on 8 vCPUs (Intel Xeon).", "HSE06-D3(BJ) single point of a molecule in the DFT code, with a search for lower electronic states, 2 runs (2 atoms): 21 to 23 s each on 8 vCPUs (Intel Xeon).", "ωB97M-V single point of a molecule in the DFT code, with a search for lower electronic states, 2 runs (2 atoms): 48 to 70 s each on 8 vCPUs (Intel Xeon).", "rev-vdW-DF2 single point, with a search for lower electronic states, 3 runs (128 to 151 atoms): 67 to 78 s each on 16 vCPUs (AMD EPYC, Intel Xeon).", "optB88-vdW single point, with a search for lower electronic states, 3 runs (128 to 151 atoms): 79 to 80 s each on 16 vCPUs (AMD EPYC).", "HSE06-D3(BJ) single point, with a search for lower electronic states, 3 runs (128 to 151 atoms): 527 to 1,252 s each on 16 vCPUs (AMD EPYC, Intel Xeon).", "ωB97M-V single point, with a search for lower electronic states, 3 runs (128 to 151 atoms): 1,699 to 2,591 s each on 16 vCPUs (AMD EPYC, Intel Xeon).", "rev-vdW-DF2 single points on 4 structures in the DFT code, with a search for lower electronic states, 4 runs (151 atoms): 227 to 979 s each on 16 vCPUs (AMD EPYC, Intel Xeon).", "optB88-vdW single points on 4 structures in the DFT code, with a search for lower electronic states, 4 runs (151 atoms): 298 to 366 s each on 16 vCPUs (AMD EPYC).", "HSE06-D3(BJ) single points on 4 structures in the DFT code, with a search for lower electronic states, 4 runs (151 atoms): 1,947 to 4,135 s each on 16 vCPUs (AMD EPYC, Intel Xeon).", "ωB97M-V single points on 4 structures in the DFT code, with a search for lower electronic states, 3 runs (151 atoms): 7,388 to 25,375 s each on 16 vCPUs (AMD EPYC, Intel Xeon).", "r²SCAN+rVV10 search for saddles and their ends in the DFT code, with the learned potential PET-MAD choosing the steps, 6 runs (151 atoms): 2,060 to 7,459 s each on 16 vCPUs (AMD EPYC, Intel Xeon).", "r²SCAN+rVV10 force constants by finite differences in the DFT code, 11 runs (23 to 151 atoms): 171 to 1,583 s each on 16 vCPUs (AMD EPYC, Intel Xeon).", "r²SCAN+rVV10 force constants by finite differences in the DFT code (2 atoms): 29 s on 8 vCPUs (AMD EPYC)."]}